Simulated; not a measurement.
{"formula": "Ti4Fe5Zn", "space_group": "P4/mmm", "property": "relaxed structure and formation energy", "method": {"name": "r²SCAN", "program": "dft", "known_error": "On magnetic metals in our tests, it missed measured formation enthalpies by 0.08 eV per atom and volumes by 2% on average. Its competing phases and elements may have used any of our builds. Put on one zero, their energies agreed within 0.13 meV per atom in nine of ten, but about one magnetic run in fifty ended in another state."}, "notes": ["A learned potential took the relaxation's first steps, and DFT finished it. No distortion of lower symmetry was looked for, except any that an order of spins or orbitals brings, so the crystal may be unstable against one.", "The hull is built from a list of measured and predicted phases of these elements, in the same method. Most of those were relaxed by a learned potential and then loosely by DFT, which in a few left the potential's cell as it was.", "In our tests the cohesive energies of 22 transition metals missed by 0.4 eV per atom on average, and a compound carries its elements' errors in proportion.", "The states at the Fermi level are averaged over about 0.1 eV.", "A label such as Ti1 counts that element's sites, in the structure's order.", "The formation energy is relative to ω-Ti (lower in r²SCAN than its usual form), ferromagnetic bcc Fe and hcp Zn.", "Our list of phases has no other structure of this formula, so none was compared.", "r²SCAN puts the magnetic metals Cr, Fe and Co too low in energy beside many of their compounds, so one that has been made can seem unstable, most of all where that element is among its competing phases. In our tests, the formation energies of CoSb, Co₂P, Zr₂Co, HfCo₂, FeGe, FeSi and Cr₃Si lay about 0.1 to 0.2 eV per atom above measured ones, but those of Pt's alloys with Cr or Fe (CrPt₃, FePt, FePt₃ and Fe₃Pt) lay about as far below.", "r²SCAN can give a metal moments that are too large, or that the real one lacks, and can choose the wrong order."], "structure": {"cell": {"a": 3.03, "c": 14.663}, "sites": [["Ti", "2g", 0, 0, 0.1017], ["Ti", "2g", 0, 0, 0.305], ["Fe", "1c", 0.5, 0.5, 0], ["Fe", "2h", 0.5, 0.5, 0.2044], ["Fe", "2h", 0.5, 0.5, 0.4057], ["Zn", "1b", 0, 0, 0.5]], "relaxed_in": "r²SCAN", "before_relaxation": {"source": "a calculated one from the Alexandria database", "space_group": "P4/mmm", "cell": {"a": 2.957, "c": 14.542}, "sites": [["Ti", "2g", 0, 0, 0.1022], ["Ti", "2g", 0, 0, 0.3066], ["Fe", "1c", 0.5, 0.5, 0], ["Fe", "2h", 0.5, 0.5, 0.2006], ["Fe", "2h", 0.5, 0.5, 0.3999], ["Zn", "1b", 0, 0, 0.5]]}}, "values": {"formation_energy_eV_per_atom": -0.136, "energy_above_hull_meV_per_atom": 98, "cohesive_energy_eV_per_atom": 4.49, "band_gap_eV": 0.0, "states_at_fermi_level_per_eV_per_atom": 0.51, "unenhanced_sommerfeld_coefficient_mJ_per_K2_per_mol_of_atoms": 1.21, "density_g_per_cm3": 6.61, "volume_Å3_per_atom": 13.46, "magnetic_order": "ferrimagnetic", "kind_of_order_is_decided_in_this_method": true, "net_moment_μB_per_formula_unit": 5.15, "dimensions_of_bonding": 3, "is_polar": false, "nearest_neighbours_Å": {"Fe–Zn": 2.55, "Ti–Fe": 2.6}, "neighbours": {"Ti1": "8 Fe (4 at 2.61 and 4 at 2.62 Å) and 6 Ti (2 at 2.98 and 4 at 3.03 Å)", "Ti2": "8 Fe at 2.60 Å, 1 Zn at 2.86 Å and 5 Ti (1 at 2.98 and 4 at 3.03 Å)", "Fe1": "8 Ti at 2.61 Å and 6 Fe (2 at 3.00 and 4 at 3.03 Å)", "Fe2": "8 Ti (4 at 2.60 and 4 at 2.62 Å) and 6 Fe (1 at 2.95, 1 at 3.00 and 4 at 3.03 Å)", "Fe3": "4 Zn at 2.55 Å, 4 Ti at 2.60 Å and 6 Fe (1 at 2.76, 1 at 2.95 and 4 at 3.03 Å)", "Zn": "8 Fe at 2.55 Å and 2 Ti at 2.86 Å"}, "shortest_distances_of_other_pairs_Å": {"Zn–Zn": 3.03}, "lowest_mixture_of_other_formulas": [{"formula": "TiFe2", "space_group": "Fd-3m", "share_of_atoms": 0.45, "formation_energy_eV_per_atom": -0.218, "structure_is_by_analogy": true}, {"formula": "TiFe", "space_group": "Pm-3m", "share_of_atoms": 0.4, "formation_energy_eV_per_atom": -0.228, "structure_is_from": "the Materials Project"}, {"formula": "TiZn2", "space_group": "P6_3/mmc", "share_of_atoms": 0.15, "formation_energy_eV_per_atom": -0.29, "structure_is_from": "the Materials Project"}], "energy_above_that_mixture_meV_per_atom": 98}, "notes_on_the_results": {"notes": ["The TiFe₂ in the mixture lies 7 meV per atom below a measured form, which is in space group P6_3/mmc (COD 1539904)."]}, "run_times": {"relaxation_and_ground_state": ["The learned potential PET-OMat, first guess at the structure, which DFT may not use (10 atoms): 11 s on 4 vCPUs (AMD EPYC).", "r²SCAN single point, 2 runs (10 atoms, spin-polarised): 26 s (64 k-points) and 60 s (288 k-points, light settings) on 4 vCPUs (AMD EPYC).", "r²SCAN relaxation, 7 runs (spin-polarised): from 19 s (10 atoms, 676 k-points, 5 steps) to 43 s (20 atoms, 338 k-points, 5 steps) on 16 vCPUs (AMD EPYC), summing to 3.7 min.", "r²SCAN relaxation (10 atoms, 288 k-points, 7 steps): 20 s on 4 vCPUs (AMD EPYC).", "r²SCAN single point, 78 runs (10 atoms): from 10 s (324 k-points, light settings) to 80 s (324 k-points, spin-polarised, light settings) on 4 vCPUs (AMD EPYC), summing to 49 min.", "r²SCAN single point, 10 runs (20 atoms, spin-polarised): from 9 s (162 k-points, light settings) to 24 s (338 k-points) on 16 vCPUs (AMD EPYC), summing to 2.6 min.", "r²SCAN single point with band energies (10 atoms, 676 k-points, bands at 169 k-points, spin-polarised): 19 s on 16 vCPUs (AMD EPYC).", "Together these used 5.1 vCPU-hours."]}}